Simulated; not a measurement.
{"formula": "CaLaNiO4", "space_group": "I4mm", "property": "orbital make-up of the electronic states", "method": {"name": "r²SCAN+U (U = 2.4 eV on Ni), with Löwdin's projections of the states", "program": "our DFT code", "known_error": "In our tests on eleven compounds of Cr to Ni, VASP's U, which acts on other orbitals than our DFT code's, gave the d states 1 to 9 points more of the valence edge, in one made the lowest empty state another band's, and moved the d states' centre up by up to 0.4 eV and the anion's p down by up to 0.6 in the five where those were compared, while another choice of orbitals often changes a share by 10 to 60% of itself."}, "notes": ["Our DFT code projects the states on free atoms' orbitals, made orthogonal by Löwdin's method, and our own script averages over energy, so counts and shares are approximate.", "A shell's centre is the mean energy of the middle 80% of its filled states, over all its element's atoms, and its marks are the means around their 10% and 90% points. Its count includes its share of the bonds, so a formally empty shell has one too.", "What a shell has below the lowest energy that is counted, as in the 2s bands of N, O and F, is left out, so its count can be short.", "Energies are from the Fermi level, and states are counted down to −12 eV. A shell may have gaps between its marks, so its centre is a mean and needn't be a level. Weight in a distant band can pull a mark far out, and the centre too.", "The U lowers the filled states of the shell that it acts on and raises the empty ones, so these figures depend on its size.", "Densities of states are of both spins, and are converged to about 5%, except beside narrow peaks and in dips. Those at the Fermi level are averaged over about 0.1 eV, so beside a steep edge they take in its tail.", "The rest of the states lies in shells that aren't named, such as most elements' outer s, or in no orbital, as between the atoms. Most metals' empty p shells aren't projected on, so their neighbours' counts and shares take in part of that weight.", "The empty d shell of Ca is projected on for the shares, and not for the counts.", "The d shells of Ca and La are wide enough to take in part of the neighbours' states, so their weight in the filled states and at the Fermi level can be too high.", "The f shell of La is empty in the free atom, so its count is mixed in from other states, and its weight in the filled states and at the Fermi level depends much on the projection.", "The remaining notes are on the crystal's structure and ground state.", "r²SCAN+U can choose the wrong magnetic order, or give one to a crystal that really has none."], "caution": "The crystal's structure or ground state is in some doubt; see the notes after the results.", "structure": {"cell": {"a": 3.784, "c": 12.099}, "sites": [["Ca", "2a", 0, 0, 0], ["La", "2a", 0, 0, 0.2792], ["Ni", "2a", 0, 0, 0.6318], ["O", "2a", 0, 0, 0.469], ["O", "2a", 0, 0, 0.8058], ["O", "4b", 0, 0.5, 0.1365]], "relaxed_in": "r²SCAN+U (U = 2.4 eV on Ni)", "starting_structure": "a calculated one from the Alexandria database"}, "values": {"filled_shells": {"La 5d": {"electrons_per_atom": 1.2, "centre_eV": -3.19, "lower_mark_eV": -5.4, "upper_mark_eV": -1.7}, "La 4f": {"electrons_per_atom": 0.2, "centre_eV": -2.31, "lower_mark_eV": -4.7, "upper_mark_eV": -1.3}, "Ni 3d": {"electrons_per_atom": 8.0, "centre_eV": -3.89, "lower_mark_eV": -5.8, "upper_mark_eV": -1.4}, "O 2p": {"electrons_per_atom": 5.0, "centre_eV": -2.81, "lower_mark_eV": -5.4, "upper_mark_eV": -1.3}}, "states_at_the_fermi_level_per_eV_per_atom": 0.12, "mean_states_per_eV_per_atom_in_ranges_from_the_fermi_level": {"−1.5 to 0 eV": 0.44, "−0.3 to 0 eV": 0.11, "0 to 0.3 eV": 0.15, "0 to 1.5 eV": 0.083}, "shares_at_the_fermi_level_percent": {"O 2p": 64, "Ni 3d": 28, "La 5d": 2, "Ca 3d": 1, "La 4f": 1, "the rest": 4}, "states_at_the_fermi_level_per_eV_per_atom_of_its_element": {"Ca 3d": 0.01, "La 5d": 0.017, "La 4f": 0.008, "Ni 3d": 0.24, "O 2p": 0.14}}, "ground_state": {"method": "r²SCAN+U", "program": "our DFT code", "energy_above_hull_meV_per_atom": 38, "magnetic_order": "ferromagnetic", "kind_of_order_is_decided_in_this_method": false}, "notes_on_the_results": {"notes": ["Within 1.5 eV of the Fermi level the density of states, per eV and atom and averaged over about 0.1 eV, is highest (1.37) at −1.35 eV. It stays above half of that from −2.83 to −1.07 eV, which reaches beyond those 1.5 eV. Within 1.5 eV of the Fermi level it is lowest (0.033) at +1.40 eV.", "The remaining notes are on the crystal's structure and ground state.", "The magnetic order is undecided, since the lowest states are too close to rank with confidence.", "The Ni ions lie on a symmetry axis and, by a rough count from the net moment, may have their d level partly filled, and no run started from a Jahn–Teller distortion that alternates from ion to ion. So r²SCAN+U could have missed a gap that needs such a distortion, or an order of the orbitals or charges.", "The electrons with a U may settle in several states, and this is the lowest that a search found in this cell.", "The crystal comes out as a metal with its U, which suits insulators: a U favours moments, and an order of charges or orbitals that would open a gap can be missed."]}, "run_times": {"this_property": ["Our DFT code, r²SCAN+U single point with density of states, 2 runs (7 atoms, 10×10×10 k-mesh, 18×18×18 k-mesh for the density of states, spin-polarised): 50 s each on 16 vCPUs (AMD EPYC).", "Of these, the runs added for the analysis of the shells (methods run: r²SCAN+U) used 13 vCPU-minutes.", "Of these, the runs added for the analysis of the Fermi level (methods run: r²SCAN+U) used 13 vCPU-minutes.", "A calculation may also rest on runs that weren't added for it."]}}